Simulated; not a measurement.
{"material": "V₅Si₃ on AlSb(110)", "family": "metallic compounds on III–V and II–VI semiconductors", "design": {"semiconductor": "AlSb", "face": "(110)", "contact": "V5Si3"}, "name": "V₅Si₃ on AlSb(110)", "semiconductor": "AlSb", "semiconductor_face": "(110)", "contact": "V5Si3", "contact_structure": "relaxed from COD 1539602", "contact_space_group": "I4/mcm", "spin": "none, so any magnetic order is left out", "terminating_element": null, "segregated_element": null, "method": "Periodic cells of alternating semiconductor and contact, each with two interfaces and its own orientation of the contact, which takes the strain. The learned potential PET-MAD chose each cell's endings and arrangement. Our DFT code then relaxed all but the semiconductor's middle in r²SCAN (PAW, 480 eV). A barrier joins r²SCAN's Fermi level to the bulk's HSE06 band edges through the electrostatic potential in that middle, with spin–orbit coupling in the valence edge. It and the interface energy are means of the cell's two interfaces. The interface energy is against the bulk semiconductor and the strained contact, whose strain energy is the learned potential's, at the chemical potentials given, which are in the middle of any range that is left free, and against the pure element for any added atoms. That with no reservoir has each cell at the potentials that favour it least, of those that the two crystals allow. A relaxation has settled once its forces are under 0.12 eV/Å and the next step promises under 0.03 eV, or once they are under 0.35 eV/Å and two steps have gained under 0.03 eV.", "check_against_measurements": {"summary": "This method failed its comparison with measurements on such contacts. Against 47 published barriers of cleanly laid contacts on III–V crystals, nearly all pure metals and two on an antimony-covered face, it was 0.30 eV off (root mean square), and 0.19 eV too low on average. The difference between two contacts on one crystal was 0.22 eV off, which is worse than the 0.17 eV of predicting none, though the difference between two semiconductors under one metal did beat that. These compounds, the ordered alloys and interface energies are unchecked. So these values are this method's, and aren't known to be a real contact's.", "properties": {}}, "notes": ["with one cell, the barrier is that of the arrangement found, and another search could give a different one", "every interface is clean and at 0 K; the search lets the outer 3 to 4 Å of each crystal mix, which for a reactive metal can take up most or all of the contact, as that may be only 11 Å thick", "the search is short and can miss the lowest arrangement, and the barriers have no image lowering or band bending", "the k-mesh is shifted to leave out the zone's centre, so states at a band's very edge aren't sampled; a negative barrier means that the Fermi level lies in the band, and its size is rough", "VASP supplied the band edges' small steps from the k-mesh to the true extrema, and the spin–orbit shift"], "electron_barrier_eV": 0.69, "hole_barrier_eV": 0.88, "hse06_band_gap_eV": 1.57, "interface_energy_J_per_m2": 1.76, "interface_energy_with_no_reservoir_J_per_m2": 2.03, "values_are": "means over the cells", "cells_without_a_result": 0, "barrier_standard_error_eV": 0.14, "barrier_standard_error_is": "from the 0.14 eV by which such a contact's cells usually scatter", "chemical_potentials_against_the_elements_eV": {"Al": -0.27, "Sb": -0.27, "V": -0.5, "Si": -0.83}, "cells": [{"contact_face": "(110)", "contact_strains_percent": [-6.5, -6.9], "area_angstrom2": 108.0, "formula": "Al52Sb48Si64V112", "electron_barrier_eV": 0.69, "hole_barrier_eV": 0.88, "interface_energy_J_per_m2": 1.76, "rough_electron_barriers_at_the_semiconductors_upper_and_lower_faces_from_the_field_in_its_middle_eV": [0.58, 0.8], "k_mesh": [4, 2, 1], "largest_force_eV_per_angstrom": 0.055, "relaxation_settled": true, "thickest_mixed_layer_angstrom": 0.0, "contact_atoms": 176, "contact_atoms_over_3.6_angstrom_from_the_semiconductors": 136, "structure_from_the_learned_potential": {"lattice_angstrom": [[8.74, 0.0, 0.0], [0.0, 12.361, 0.0], [-0.012, -5.479, 45.577]], "species": ["Si", "Si", "Si", "Si", "V", "V", "V", "V", "V", "V", "V", "V", "Si", "Si", "Si", "Si", "Si", "Si", "Si", "Si", "V", "V", "V", "V", "V", "V", "V", "V", "Si", "Si", "Si", "Si", "V", "V", "V", "V", "V", "V", "V", "V", "Al", "Al", "Al", "Al", "Al", "Al", "Sb", "Sb", "Sb", "Sb", "Al", "Al", "Sb", "Sb", "Sb", "Sb", "Al", "Al", "Sb", "Sb", "Al", "Al", "Sb", "Sb", "Al", "Al", "Al", "Al", "Al", "Al", "Sb", "Sb", "Sb", "Sb", "Al", "Al", "Al", "Al", "Sb", "Sb", "Sb", "Sb", "Al", "Al", "Al", "Al", "Sb", "Sb", "Sb", "Sb", "Al", "Al", "Al", "Al", "Sb", "Sb", "Sb", "Sb", "Al", "Al", "Al", "Al", "Sb", "Sb", "Sb", "Sb", "Al", "Al", "Al", "Al", "Sb", "Sb", "Sb", "Sb", "Al", "Al", "Sb", "Sb", "Al", "Al", "Sb", "Sb", "Sb", "Sb", "Al", "Al", "Al", "Al", "Sb", "Sb", "Sb", "Sb", "Sb", "Sb", "Al", "Al", "Al", "Al", "Al", "Al", "V", "V", "V", "V", "V", "V", "V", "V", "Si", "Si", "Si", "Si", "V", "V", "V", "V", "V", "V", "V", "V", "Si", "Si", "Si", "Si", "Si", "Si", "Si", "Si", "V", "V", "V", "V", "V", "V", "V", "V", "Si", "Si", "Si", "Si", "V", "V", "V", "V", "V", "V", "V", "V", "V", "V", "V", "V", "Si", "Si", "Si", "Si", "Si", "Si", "Si", "Si", "V", "V", "V", "V", "V", "V", "V", "V", "V", "V", "V", "V", "Si", "Si", "Si", "Si", "V", "V", "V", "V", "V", "V", "V", "V", "Si", "Si", "Si", "Si", "Si", "Si", "Si", "Si", "V", "V", "V", "V", "V", "V", "V", "V", "Si", "Si", "Si", "Si", "V", "V", "V", "V", "V", "V", "V", "V", "V", "V", "V", "V", "Si", "Si", "Si", "Si", "Si", "Si", "Si", "Si", "V", "V", "V", "V", "V", "V", "V", "V", "V", "V", "V", "V"], "cartesian_positions_angstrom": [[3.282, 12.291, -17.102], [1.093, 6.111, -17.103], [5.474, 6.123, -17.08], [7.641, 12.304, -17.081], [7.658, 7.33, -17.003], [5.457, 1.149, -17.003], [7.64, 4.876, -16.981], [5.478, 11.056, -16.981], [1.1, 11.07, -16.933], [3.276, 4.89, -16.934], [3.299, 7.304, -16.927], [1.076, 1.123, -16.927], [2.214, 9.179, -15.94], [2.162, 3.0, -15.94], [4.351, 2.984, -15.936], [0.026, 9.163, -15.933], [8.718, 3.018, -15.905], [4.399, 9.2, -15.903], [6.58, 9.183, -15.887], [6.537, 3.003, -15.886], [5.41, 4.906, -14.971], [7.705, 11.087, -14.972], [3.258, 11.089, -14.956], [1.115, 4.909, -14.959], [3.206, 1.115, -14.903], [1.17, 7.295, -14.9], [7.662, 1.136, -14.839], [5.455, 7.317, -14.839], [7.656, 6.138, -14.746], [5.456, 12.319, -14.747], [1.082, 12.264, -14.39], [3.292, 6.082, -14.392], [1.13, 9.926, -13.945], [3.25, 3.745, -13.946], [1.041, 2.282, -13.871], [3.337, 8.462, -13.87], [7.601, 3.874, -13.858], [5.516, 10.056, -13.859], [7.724, 8.425, -13.84], [5.392, 2.245, -13.842], [5.359, 4.507, -12.37], [7.759, 10.685, -12.372], [3.219, 10.604, -12.359], [1.166, 4.429, -12.363], [7.653, 6.066, -12.281], [5.459, 12.249, -12.283], [3.171, 1.727, -12.103], [1.204, 7.908, -12.104], [5.564, 7.99, -12.046], [7.552, 1.81, -12.043], [2.439, 3.094, -9.832], [1.935, 9.275, -9.831], [8.495, 10.796, -9.802], [4.625, 4.61, -9.798], [4.188, 10.89, -9.796], [0.192, 4.71, -9.799], [6.295, 9.24, -9.723], [6.823, 3.059, -9.717], [2.079, 1.565, -7.667], [2.294, 7.745, -7.666], [4.466, 6.176, -7.635], [8.648, 12.354, -7.634], [6.622, 7.678, -7.611], [6.494, 1.496, -7.608], [0.136, 6.225, -7.602], [4.235, 0.047, -7.6], [2.185, 3.09, -5.463], [2.185, 9.27, -5.463], [6.555, 3.09, -5.463], [6.555, 9.27, -5.463], [0.0, 10.816, -5.463], [0.0, 4.635, -5.463], [4.37, 10.816, -5.463], [4.37, 4.635, -5.463], [4.37, 6.18, -3.278], [4.37, 0.0, -3.278], [0.0, 6.18, -3.278], [0.0, 0.0, -3.278], [2.185, 1.545, -3.278], [2.185, 7.725, -3.278], [6.555, 1.545, -3.278], [6.555, 7.725, -3.278], [6.555, 9.27, -1.092], [6.555, 3.09, -1.092], [2.185, 9.27, -1.092], [2.185, 3.09, -1.092], [4.37, 4.635, -1.092], [4.37, 10.816, -1.092], [0.0, 4.635, -1.092], [0.0, 10.816, -1.092], [0.0, 0.0, 1.092], [0.0, 6.18, 1.092], [4.37, 0.0, 1.092], [4.37, 6.18, 1.092], [6.555, 7.725, 1.092], [6.555, 1.545, 1.092], [2.185, 7.725, 1.092], [2.185, 1.545, 1.092], [2.185, 3.09, 3.278], [2.185, 9.27, 3.278], [6.555, 3.09, 3.278], [6.555, 9.27, 3.278], [0.0, 10.816, 3.278], [0.0, 4.635, 3.278], [4.37, 10.816, 3.278], [4.37, 4.635, 3.278], [4.37, 6.18, 5.463], [4.37, 0.0, 5.463], [0.0, 6.18, 5.463], [0.0, 0.0, 5.463], [2.185, 1.545, 5.463], [2.185, 7.725, 5.463], [6.555, 1.545, 5.463], [6.555, 7.725, 5.463], [6.501, 3.135, 7.588], [6.599, 9.315, 7.59], [0.078, 10.77, 7.64], [4.284, 4.59, 7.641], [2.095, 3.086, 7.632], [2.267, 9.265, 7.635], [8.679, 4.644, 7.661], [4.424, 10.826, 7.664], [6.618, 1.552, 9.733], [6.486, 7.732, 9.734], [0.118, 6.245, 9.785], [4.244, 0.068, 9.792], [8.683, 12.295, 9.798], [4.419, 6.113, 9.801], [2.096, 1.58, 9.834], [2.268, 7.76, 9.842], [1.017, 4.855, 12.003], [3.339, 11.051, 12.013], [7.758, 11.04, 12.058], [5.339, 4.863, 12.06], [7.456, 2.501, 12.184], [5.644, 8.678, 12.185], [3.114, 2.27, 12.278], [1.246, 8.462, 12.282], [7.718, 6.836, 12.358], [5.398, 0.651, 12.363], [7.564, 4.541, 13.795], [5.531, 10.719, 13.797], [3.195, 4.434, 13.821], [7.759, 9.033, 13.822], [5.334, 2.853, 13.821], [1.161, 10.617, 13.824], [0.994, 2.969, 13.871], [3.362, 9.152, 13.871], [3.264, 6.812, 14.329], [1.089, 0.631, 14.333], [7.615, 6.788, 14.767], [5.475, 0.607, 14.77], [1.081, 5.613, 14.778], [3.274, 11.792, 14.787], [7.72, 11.777, 14.802], [5.375, 5.595, 14.805], [7.647, 1.848, 14.8], [5.446, 8.029, 14.799], [3.192, 1.825, 14.903], [1.163, 8.005, 14.906], [6.505, 3.719, 15.825], [6.588, 9.901, 15.828], [8.689, 3.749, 15.861], [0.031, 9.895, 15.86], [4.321, 3.717, 15.86], [4.404, 9.926, 15.863], [2.135, 3.737, 15.87], [2.218, 9.918, 15.872], [3.286, 8.02, 16.856], [3.25, 5.616, 16.852], [1.061, 1.84, 16.855], [1.097, 11.794, 16.855], [7.653, 8.049, 16.941], [5.434, 1.868, 16.942], [7.613, 5.575, 16.956], [5.474, 11.755, 16.957], [7.623, 0.632, 16.982], [5.463, 6.812, 16.983], [1.065, 6.793, 17.029], [3.279, 0.614, 17.031], [7.662, 10.785, 17.876], [3.288, 10.775, 17.892], [1.065, 4.594, 17.891], [5.432, 4.605, 17.875], [5.476, 9.017, 17.877], [1.11, 9.017, 17.878], [7.617, 2.837, 17.876], [3.242, 2.838, 17.877], [6.484, 6.815, 19.31], [2.127, 6.813, 19.313], [8.669, 0.623, 19.297], [4.311, 0.624, 19.325], [5.471, 10.905, 19.305], [1.09, 10.914, 19.278], [7.624, 4.725, 19.304], [3.265, 4.734, 19.277], [7.648, 8.893, 19.299], [3.285, 8.881, 19.283], [1.066, 2.701, 19.282], [5.444, 2.714, 19.298], [6.609, 0.634, 19.312], [2.225, 0.632, 19.316], [0.042, 6.803, 19.326], [4.422, 6.803, 19.3], [5.456, 9.012, 20.721], [1.091, 9.016, 20.715], [7.637, 2.832, 20.721], [3.262, 2.836, 20.715], [7.649, 10.784, 20.722], [3.272, 10.78, 20.716], [1.086, 4.599, 20.715], [5.448, 4.604, 20.722], [7.64, 0.628, 21.645], [3.266, 0.628, 21.645], [1.085, 6.808, 21.645], [5.451, 6.809, 21.644], [7.639, 5.579, 21.66], [3.269, 5.576, 21.653], [1.085, 11.757, 21.653], [5.456, 11.759, 21.66], [7.639, 8.039, 21.658], [3.269, 8.04, 21.655], [1.082, 1.86, 21.654], [5.452, 1.859, 21.657], [6.547, 9.898, 22.755], [2.177, 9.898, 22.755], [8.731, 3.717, 22.755], [4.36, 3.717, 22.755], [8.732, 9.898, 22.756], [4.362, 9.898, 22.756], [2.175, 3.719, 22.755], [6.545, 3.718, 22.756], [7.639, 11.757, 23.851], [3.268, 11.756, 23.854], [1.082, 5.576, 23.854], [5.452, 5.577, 23.851], [7.638, 1.859, 23.853], [3.268, 1.86, 23.855], [1.082, 8.04, 23.855], [5.452, 8.039, 23.853], [7.637, 6.809, 23.864], [3.265, 6.807, 23.863], [1.084, 0.627, 23.863], [5.451, 0.629, 23.864], [1.086, 10.779, 24.796], [5.453, 10.784, 24.79], [3.269, 4.598, 24.796], [7.642, 4.604, 24.79], [7.639, 9.013, 24.795], [3.264, 9.014, 24.796], [1.09, 2.834, 24.796], [5.455, 2.833, 24.795], [8.672, 6.804, 26.2], [4.308, 6.806, 26.185], [2.128, 0.628, 26.191], [6.489, 0.633, 26.191], [7.632, 10.909, 26.216], [3.271, 10.911, 26.226], [1.085, 4.73, 26.226], [5.464, 4.729, 26.216], [1.072, 8.881, 26.229], [5.447, 8.893, 26.214], [3.28, 2.701, 26.229], [7.645, 2.712, 26.214], [0.045, 0.625, 26.186], [4.421, 0.623, 26.202], [2.224, 6.807, 26.194], [6.604, 6.812, 26.192], [7.627, 9.024, 27.639], [3.25, 9.015, 27.621], [1.103, 2.835, 27.621], [5.466, 2.844, 27.639], [1.071, 10.772, 27.636], [5.449, 10.781, 27.642], [3.286, 4.592, 27.637], [7.648, 4.6, 27.642]]}, "structure_relaxed_in_r2scan": {"lattice_angstrom": [[8.74, 0.0, 0.0], [0.0, 12.361, 0.0], [-0.007, -5.615, 45.685]], "species": ["Si", "Si", "Si", "Si", "V", "V", "V", "V", "V", "V", "V", "V", "Si", "Si", "Si", "Si", "Si", "Si", "Si", "Si", "V", "V", "V", "V", "V", "V", "V", "V", "Si", "Si", "Si", "Si", "V", "V", "V", "V", "V", "V", "V", "V", "Al", "Al", "Al", "Al", "Al", "Al", "Sb", "Sb", "Sb", "Sb", "Al", "Al", "Sb", "Sb", "Sb", "Sb", "Al", "Al", "Sb", "Sb", "Al", "Al", "Sb", "Sb", "Al", "Al", "Al", "Al", "Al", "Al", "Sb", "Sb", "Sb", "Sb", "Al", "Al", "Al", "Al", "Sb", "Sb", "Sb", "Sb", "Al", "Al", "Al", "Al", "Sb", "Sb", "Sb", "Sb", "Al", "Al", "Al", "Al", "Sb", "Sb", "Sb", "Sb", "Al", "Al", "Al", "Al", "Sb", "Sb", "Sb", "Sb", "Al", "Al", "Al", "Al", "Sb", "Sb", "Sb", "Sb", "Al", "Al", "Sb", "Sb", "Al", "Al", "Sb", "Sb", "Sb", "Sb", "Al", "Al", "Al", "Al", "Sb", "Sb", "Sb", "Sb", "Sb", "Sb", "Al", "Al", "Al", "Al", "Al", "Al", "V", "V", "V", "V", "V", "V", "V", "V", "Si", "Si", "Si", "Si", "V", "V", "V", "V", "V", "V", "V", "V", "Si", "Si", "Si", "Si", "Si", "Si", "Si", "Si", "V", "V", "V", "V", "V", "V", "V", "V", "Si", "Si", "Si", "Si", "V", "V", "V", "V", "V", "V", "V", "V", "V", "V", "V", "V", "Si", "Si", "Si", "Si", "Si", "Si", "Si", "Si", "V", "V", "V", "V", "V", "V", "V", "V", "V", "V", "V", "V", "Si", "Si", "Si", "Si", "V", "V", "V", "V", "V", "V", "V", "V", "Si", "Si", "Si", "Si", "Si", "Si", "Si", "Si", "V", "V", "V", "V", "V", "V", "V", "V", "Si", "Si", "Si", "Si", "V", "V", "V", "V", "V", "V", "V", "V", "V", "V", "V", "V", "Si", "Si", "Si", "Si", "Si", "Si", "Si", "Si", "V", "V", "V", "V", "V", "V", "V", "V", "V", "V", "V", "V"], "cartesian_positions_angstrom": [[3.279, 12.483, -17.185], [1.091, 6.303, -17.186], [5.469, 6.305, -17.162], [7.641, 12.485, -17.162], [7.652, 7.508, -17.063], [5.458, 1.328, -17.063], [7.635, 5.053, -17.052], [5.475, 11.233, -17.052], [1.101, 11.247, -16.982], [3.269, 5.067, -16.982], [3.296, 7.47, -16.977], [1.074, 1.29, -16.976], [2.211, 9.348, -15.993], [2.159, 3.167, -15.993], [4.344, 3.155, -15.976], [0.026, 9.335, -15.977], [8.711, 3.189, -15.96], [4.399, 9.369, -15.96], [6.578, 9.359, -15.955], [6.532, 3.179, -15.954], [5.429, 5.081, -15.044], [7.681, 11.261, -15.045], [3.266, 11.255, -15.07], [1.104, 5.075, -15.07], [3.187, 1.29, -14.909], [1.183, 7.47, -14.91], [7.646, 1.326, -14.866], [5.464, 7.507, -14.866], [7.698, 6.328, -14.841], [5.412, 12.508, -14.841], [1.063, 12.45, -14.444], [3.307, 6.27, -14.442], [1.134, 10.095, -13.987], [3.235, 3.914, -13.987], [1.03, 2.523, -13.909], [3.339, 8.703, -13.909], [7.567, 4.071, -13.941], [5.543, 10.251, -13.941], [7.699, 8.621, -13.894], [5.411, 2.44, -13.893], [5.111, 4.866, -12.427], [8.0, 11.05, -12.427], [2.953, 11.372, -12.484], [1.405, 5.185, -12.483], [7.439, 6.288, -12.431], [5.667, 12.467, -12.429], [3.161, 1.853, -12.127], [1.208, 8.03, -12.128], [5.497, 8.2, -12.097], [7.612, 2.018, -12.098], [2.512, 3.077, -9.768], [1.859, 9.259, -9.772], [8.427, 10.806, -9.773], [4.684, 4.625, -9.772], [4.025, 10.894, -9.868], [0.346, 4.71, -9.865], [6.193, 9.323, -9.721], [6.918, 3.141, -9.721], [2.135, 1.536, -7.628], [2.236, 7.718, -7.629], [4.44, 6.19, -7.633], [8.67, 12.37, -7.633], [6.592, 7.706, -7.633], [6.518, 1.525, -7.632], [0.089, 6.186, -7.65], [4.281, 0.005, -7.65], [2.185, 3.09, -5.463], [2.185, 9.27, -5.463], [6.555, 3.09, -5.463], [6.555, 9.27, -5.463], [0.0, 10.816, -5.463], [0.0, 4.635, -5.463], [4.37, 10.816, -5.463], [4.37, 4.635, -5.463], [4.37, 6.18, -3.278], [4.37, 0.0, -3.278], [0.0, 6.18, -3.278], [0.0, 0.0, -3.278], [2.185, 1.545, -3.278], [2.185, 7.725, -3.278], [6.555, 1.545, -3.278], [6.555, 7.725, -3.278], [6.555, 9.27, -1.092], [6.555, 3.09, -1.092], [2.185, 9.27, -1.092], [2.185, 3.09, -1.092], [4.37, 4.635, -1.092], [4.37, 10.816, -1.092], [0.0, 4.635, -1.092], [0.0, 10.816, -1.092], [0.0, 0.0, 1.092], [0.0, 6.18, 1.092], [4.37, 0.0, 1.092], [4.37, 6.18, 1.092], [6.555, 7.725, 1.092], [6.555, 1.545, 1.092], [2.185, 7.725, 1.092], [2.185, 1.545, 1.092], [2.185, 3.09, 3.278], [2.185, 9.27, 3.278], [6.555, 3.09, 3.278], [6.555, 9.27, 3.278], [0.0, 10.816, 3.278], [0.0, 4.635, 3.278], [4.37, 10.816, 3.278], [4.37, 4.635, 3.278], [4.37, 6.18, 5.463], [4.37, 0.0, 5.463], [0.0, 6.18, 5.463], [0.0, 0.0, 5.463], [2.185, 1.545, 5.463], [2.185, 7.725, 5.463], [6.555, 1.545, 5.463], [6.555, 7.725, 5.463], [6.493, 3.12, 7.607], [6.614, 9.3, 7.608], [0.077, 10.783, 7.641], [4.29, 4.602, 7.64], [2.102, 3.083, 7.653], [2.265, 9.264, 7.653], [8.671, 4.638, 7.644], [4.437, 10.819, 7.644], [6.626, 1.575, 9.786], [6.48, 7.754, 9.786], [0.087, 6.218, 9.786], [4.277, 0.038, 9.787], [8.681, 12.287, 9.826], [4.424, 6.106, 9.826], [2.128, 1.552, 9.841], [2.237, 7.732, 9.841], [0.994, 4.85, 11.986], [3.365, 11.034, 11.988], [7.787, 11.043, 12.088], [5.311, 4.864, 12.089], [7.501, 2.505, 12.238], [5.602, 8.682, 12.24], [2.996, 2.211, 12.338], [1.368, 8.395, 12.336], [7.796, 6.874, 12.453], [5.315, 0.693, 12.451], [7.54, 4.6, 13.853], [5.556, 10.779, 13.853], [3.189, 4.48, 13.838], [7.746, 9.06, 13.886], [5.352, 2.879, 13.885], [1.167, 10.661, 13.838], [0.981, 3.004, 13.914], [3.376, 9.186, 13.914], [3.263, 6.856, 14.327], [1.092, 0.676, 14.329], [7.589, 6.832, 14.861], [5.505, 0.651, 14.861], [1.073, 5.663, 14.723], [3.282, 11.844, 14.724], [7.728, 11.803, 14.816], [5.367, 5.623, 14.816], [7.645, 1.894, 14.835], [5.449, 8.075, 14.838], [3.194, 1.869, 14.938], [1.16, 8.049, 14.936], [6.503, 3.762, 15.87], [6.592, 9.942, 15.871], [8.691, 3.796, 15.887], [0.04, 9.939, 15.886], [4.316, 3.758, 15.886], [4.405, 9.977, 15.888], [2.131, 3.795, 15.888], [2.225, 9.975, 15.888], [3.289, 8.069, 16.903], [3.255, 5.659, 16.901], [1.067, 1.889, 16.903], [1.1, 11.839, 16.901], [7.661, 8.094, 16.992], [5.434, 1.914, 16.992], [7.616, 5.611, 17.003], [5.479, 11.791, 17.003], [7.633, 0.672, 17.032], [5.462, 6.852, 17.033], [1.076, 6.827, 17.058], [3.279, 0.647, 17.06], [7.663, 10.833, 17.897], [3.29, 10.821, 17.91], [1.065, 4.641, 17.91], [5.433, 4.652, 17.897], [5.476, 9.055, 17.895], [1.112, 9.053, 17.888], [7.62, 2.875, 17.895], [3.244, 2.873, 17.888], [6.516, 6.854, 19.339], [2.146, 6.853, 19.35], [8.699, 0.669, 19.342], [4.331, 0.669, 19.349], [5.467, 10.923, 19.345], [1.09, 10.932, 19.316], [7.628, 4.743, 19.345], [3.265, 4.752, 19.316], [7.649, 8.961, 19.34], [3.284, 8.948, 19.321], [1.07, 2.768, 19.321], [5.447, 2.78, 19.34], [6.58, 0.673, 19.338], [2.209, 0.673, 19.35], [0.024, 6.85, 19.349], [4.397, 6.849, 19.342], [5.457, 9.048, 20.779], [1.094, 9.054, 20.769], [7.638, 2.868, 20.779], [3.261, 2.873, 20.769], [7.649, 10.832, 20.774], [3.272, 10.827, 20.77], [1.083, 4.647, 20.77], [5.447, 4.652, 20.774], [7.641, 0.669, 21.651], [3.27, 0.671, 21.656], [1.086, 6.851, 21.656], [5.454, 6.849, 21.651], [7.639, 5.619, 21.704], [3.269, 5.616, 21.696], [1.086, 11.796, 21.696], [5.457, 11.799, 21.704], [7.643, 8.081, 21.703], [3.271, 8.083, 21.696], [1.084, 1.903, 21.696], [5.453, 1.901, 21.703], [6.549, 9.941, 22.799], [2.178, 9.94, 22.797], [8.732, 3.76, 22.799], [4.361, 3.759, 22.797], [8.734, 9.94, 22.797], [4.363, 9.94, 22.799], [2.176, 3.76, 22.797], [6.546, 3.761, 22.798], [7.64, 11.8, 23.894], [3.27, 11.799, 23.895], [1.084, 5.619, 23.895], [5.454, 5.62, 23.894], [7.64, 1.901, 23.891], [3.27, 1.905, 23.903], [1.084, 8.085, 23.904], [5.455, 8.082, 23.891], [7.64, 6.851, 23.939], [3.27, 6.851, 23.934], [1.085, 0.67, 23.934], [5.455, 0.671, 23.939], [1.085, 10.828, 24.824], [5.451, 10.834, 24.821], [3.27, 4.647, 24.824], [7.644, 4.654, 24.821], [7.641, 9.049, 24.822], [3.265, 9.052, 24.826], [1.09, 2.871, 24.826], [5.454, 2.869, 24.822], [8.7, 6.847, 26.241], [4.334, 6.849, 26.237], [2.149, 0.67, 26.232], [6.517, 0.67, 26.244], [7.635, 10.926, 26.262], [3.267, 10.932, 26.276], [1.088, 4.751, 26.275], [5.46, 4.746, 26.262], [1.075, 8.948, 26.284], [5.452, 8.956, 26.259], [3.28, 2.767, 26.284], [7.643, 2.776, 26.259], [0.021, 0.669, 26.236], [4.395, 0.667, 26.241], [2.206, 6.85, 26.232], [6.578, 6.85, 26.243], [7.629, 9.065, 27.7], [3.256, 9.06, 27.686], [1.099, 2.879, 27.686], [5.466, 2.884, 27.7], [1.073, 10.824, 27.706], [5.445, 10.826, 27.708], [3.282, 4.644, 27.706], [7.65, 4.646, 27.707]]}}], "notes_on_the_results": {"notes": ["the search could add or remove atoms at the chemical potentials given, as if from a reservoir, and the interface energy includes what that gained; had the two crystals been their only source, with pure elements left over, the same cells would give 2.03 J/m², or less if those elements reacted in turn"]}, "run_times": ["structure search with the learned potential PET-MAD (276 atoms): 1,012 s on 16 vCPUs (Intel Xeon).", "r²SCAN relaxation in our DFT code (276 atoms): 682 s on 60 vCPUs (AMD EPYC).", "r²SCAN single point in our DFT code (276 atoms): 644 s on 60 vCPUs (AMD EPYC)."]}